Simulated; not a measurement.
{"formula": "RuNbO4", "space_group": "I4_1md", "property": "surface energy and work function", "of": {"face": "(1 0 1)", "terminations": ["O, with RuO2 at 0.27 Å beneath it as cut", "Ru, with O at 0.94 Å beneath it as cut"]}, "method": {"name": "r²SCAN on a slab", "program": "dft", "known_error": "In our r²SCAN tests on four faces of Fe and Ni, work functions were 0.25 to 1.0 eV too low, and Fe's mean surface energy matched measurement; other magnets' are untested."}, "notes": ["Those differ slightly, which adds to the error of any difference between the runs, and can by itself fail a check.", "The slab was started in the crystal's magnetic order, and no other was tried at the face.", "The surface stress is rough: in our test on one face of a metal, it went from 0.8 to 1.9 N/m with the mesh and the thickness.", "The moments are sizes, for each element's outermost atoms, however deep those lie. Each is within a sphere whose radius is about 0.4 of its atom's shortest bond, so a change in that bond at the face changes the value by that alone.", "The cut breaks 13.2 Ru–O (1.95 to 2.06 Å) and 3.3 Nb–O (2.06 Å) bonds per nm², for the two new faces together.", "The slab's two sides differ, so its energy and stress are their means, and any pair of numbers is in the order of the terminations.", "The slab is bare and stoichiometric. A learned potential (PET-OMat) chose its cut and starting positions, from which r²SCAN relaxed it, with its middle held. A reconstruction may have been missed, and no other thickness was tried.", "The remaining notes are on the crystal's structure and ground state.", "Without a U, r²SCAN can turn an insulating oxide or halide with moments into a metal.", "r²SCAN can give a metal moments that are too large, or that the real one lacks, and can choose the wrong order."], "caution": "The crystal's structure or ground state is in some doubt; see the notes after the results.", "structure": {"cell": {"a": 6.793, "c": 5.811}, "sites": [["Ru", "4a", 0, 0, 0], ["Nb", "4a", 0, 0, 0.4724], ["O", "8b", 0, 0.2008, 0.7389], ["O", "8b", 0, 0.2126, 0.2523]], "relaxed_in": "r²SCAN", "starting_structure": "a calculated one from the Alexandria database", "slab": {"atoms": 36, "thickness_A": 13.2, "surface_cell": {"a": 5.61, "b": 5.61, "gamma": 105.5}}}, "values": {"mean_surface_energy_J_per_m2": 1.68, "work_function_eV": [5.88, 4.22], "mean_tensile_surface_stress_averaged_over_directions_N_per_m": 0.1, "outer_atoms_move_out_from_slab_middle_A": [{"O": 0.05}, {"Ru": -0.49}], "moment_within_spheres_of_topmost_atoms_μB": [{"Ru": 1.13}, {"Ru": 0.01}], "their_moment_within_spheres_in_the_crystal_μB": [{"Ru": 0.59}, {"Ru": 0.59}]}, "ground_state": {"method": "r²SCAN", "program": "dft", "energy_above_hull_meV_per_atom": 18, "magnetic_order": "ferromagnetic"}, "notes_on_the_results": {"notes": ["Another cut of this face gives 1.67 J/m², as the mean of its two sides.", "The remaining notes are on the crystal's structure and ground state.", "The ground state leaves out spin–orbit coupling, which is strong on Ru, and can change or remove the moments, and with them the order and any gap."]}, "run_times": {"this_property": ["The learned potential PET-OMat, first guess at the structure, which DFT may not use (12 atoms): 9 s on 4 vCPUs (AMD EPYC).", "The learned potential PET-OMat, screening and relaxations of candidate slabs, 3 runs (at most 96 atoms): from 74 s (1 face) to 3.8 min (13 faces) on 16 vCPUs, summing to 7.3 min.", "r²SCAN relaxation in a fixed cell (48 atoms, 42 k-points, spin-polarised, cell with vacuum, 8 steps): 3.5 min on 16 vCPUs (AMD EPYC).", "r²SCAN single point, 2 runs (spin-polarised): 2.6 min (48 atoms, 80 k-points, cell with vacuum) and 3.1 min (24 atoms, 750 k-points) on 16 vCPUs (AMD EPYC).", "r²SCAN single point, 3 runs (12 atoms, spin-polarised): from 5.1 min (1,600 k-points) to 12 min (1,500 k-points) on 4 vCPUs (Intel Xeon), summing to 23 min.", "r²SCAN relaxation in a fixed cell, 3 runs (spin-polarised, cell with vacuum): from 1.9 min (36 atoms, 49 k-points, 8 steps) to 20 min (72 atoms, 28 k-points, 9 steps) on 16 vCPUs, summing to 25 min.", "r²SCAN single point, 3 runs (spin-polarised, cell with vacuum): from 90 s (36 atoms, 100 k-points) to 22 min (72 atoms, 50 k-points) on 16 vCPUs, summing to 26 min.", "Together these used 20 vCPU-hours.", "These runs were for 4 cuts of its faces together."]}}